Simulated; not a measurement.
{"formula": "TaCrMn4", "space_group": "F-43m", "property": "Bader charges", "method": {"name": "r²SCAN, with Bader's analysis of the density", "program": "our DFT code", "known_error": "In our tests on over 100 crystals, our DFT code's and VASP's mean charges of an element differed by 0.01 e in the median, and by about 0.3 e at most, in perchlorates, where our DFT code's match a calculation with all the electrons."}, "notes": ["A Bader charge is not an oxidation state: in a salt it's usually smaller, and in an alloy it also counts how the atoms share the space.", "Our own script averages the atoms' charges, and gives any maximum of the density on a bond between two like atoms of a non-metal or metalloid to those atoms.", "Electrons between the atoms, as in an electride, count as an atom's unless the density has a maximum there.", "The values leave out spin–orbit coupling.", "The remaining notes are on the crystal's structure and ground state.", "r²SCAN puts the magnetic metals Cr, Fe and Co too low in energy beside many of their compounds, so one that has been made can seem unstable, most of all where that element is among its competing phases.", "r²SCAN can give a metal moments that are too large, or that the real one lacks, and can choose the wrong order."], "caution": "The crystal's structure or ground state is in some doubt; see the notes after the results.", "structure": {"cell": {"a": 6.906}, "sites": [["Ta", "4a", 0, 0, 0], ["Cr", "4c", 0.25, 0.25, 0.25], ["Mn", "16e", 0.624, 0.624, 0.624]], "relaxed_in": "r²SCAN", "starting_structure": "a calculated one from the Alexandria database"}, "values": {"mean_charges_e": {"Ta": 0.7, "Cr": 0.48, "Mn": -0.3}, "mean_basin_volumes_Å3": {"Ta": 16.6, "Cr": 12.9, "Mn": 13.2}}, "ground_state": {"method": "r²SCAN", "program": "our DFT code", "energy_above_hull_meV_per_atom": 156, "magnetic_order": "antiferromagnetic"}, "notes_on_the_results": {"notes": ["The remaining notes are on the crystal's structure and ground state.", "In its magnetic order, a distortion strains the crystal by up to 0.4% and shifts atoms by up to 0.05 Å, which is averaged out in the structure that is given."]}, "run_times": {"this_property": ["Our DFT code, r²SCAN single point with Bader charges (12 atoms, 490 k-points, spin-polarised): 33 s on 16 vCPUs (Intel Xeon)."]}}